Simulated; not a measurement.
{"fragment": "MoF6", "formula": "MoF6", "covered_by": "CO*, 8 in the cell, or 7.2 a nm²", "face": "Mo(321)", "about": "Part of a network of reactions for the thermal atomic layer deposition of Mo on itself. The slab was cut from the crystal at rev-vdW-DF2's lattice (a = 3.149 Å), and is 8.2 Å thick, with its lowest 45% of atoms held. It has narrow (110) terraces, between close-packed steps. In rev-vdW-DF2's tests of this slab with Cl, CO and an adatom, a finer k-mesh than the energies' moved an energy of adsorption by up to 0.02 eV (0.9%), a wider cell (where the site was the same) by 0.010 eV (0.5%), and more held layers by 0.007 eV (0.4%), where the percentages are of those energies' mean size.", "method": "Plane-wave PAW DFT in our DFT code. rev-vdW-DF2 made the structures and vibrations, from starts that learned potentials proposed, and r²SCAN+rVV10, optB88-vdW and RPBE are single points on those structures. optB88-vdW is close kin to rev-vdW-DF2, so their agreement shows little. RPBE has no dispersion, so it binds large fragments too weakly, to the slab and to each other. A star marks what is adsorbed. Energies are electronic, with no zero-point energy unless they say so. PET-MAD ran with D3 dispersion. The slab is Mo66, with its lowest 30 atoms held, in a cell of 1.11 nm² by 27.5 Å, with a dipole correction. Its k-mesh is 2×2 shifted for structures and 3×3 for energies, which are extrapolated from a Gaussian smearing of 0.2 eV. Each energy had a search for lower electronic states. rev-vdW-DF2's also tested for a magnet, and the other methods have spin only where it found one. In a bond or a structure the slab's atoms are marked (s) and the layer's (l), and z is from the slab's highest atom under the layer alone. Atoms count as bonded within 1.22 times the sum of their covalent radii plus 0.1 Å, and hollows of different stacking aren't told apart. Wavenumbers are with the slab held still, so by the reduced mass the stretch of a bond to one of its atoms is too low, by up to about half where that atom is much the lighter. The layer is held still too, so the stretch of a heavy atom's bond to one of its light atoms can be several times too low. The layer's copies are spectators, and whatever the equation names is added to them. Every structure has that same count, which stay whole on the slab but are arranged anew, and its energy is taken against the layer alone, as its own search arranged it, which needn't be the lowest way. What is added can squeeze the spectators into the rest of a small cell, which can cost more than on a wide face at this coverage. Only a metal atom that is added, bare or in a complex, may bond to spectators, and not if one of its ligands is their like. Any other bond to one counts as another species, and so as another step. Whether such a layer would form, or last at a process's temperature, isn't tested here.", "the_layer_alone_in_rev-vdW-DF2": {"copies_by_their_bonds": {"C to 4 Mo; O to 1 Mo": 4, "C to 3 Mo; O to 2 Mo": 2, "C to 2 Mo; O to 1 Mo": 1, "C to 2 Mo": 1}}, "known_errors": ["Against 9 binding energies of H, O and small molecules on Ru, Rh and Ir, derived from measurements, the mean absolute error was 0.33 eV (29% of the mean size) in rev-vdW-DF2, 0.49 (43%) in r²SCAN+rVV10, 0.33 (29%) in optB88-vdW and 0.29 (25%) in RPBE. In rev-vdW-DF2, all of them were too strong. RPBE's error is mostly that of NH₃ and two alkanes, which it binds too weakly or not at all. In rev-vdW-DF2, 7 differences between them of over 0.2 eV (0.61 on average) were 25% off, and 100% had the right sign. So rev-vdW-DF2 missed our pass mark (0.2 eV and 25%, with differences under 50% off and 85% right in sign). Trends between faces are barely tested. No measured case had a halogen, a precursor or a large ligand, or was on Mo or a compound.", "In all 26 whole reactions that were checked against tabulated enthalpies (of metal halides, carbonyls and RuO₄), all four methods put the way from the gaseous precursor to the film too far uphill, by a mean 1.6 to 1.9 eV a molecule (47% to 57% of the mean size). Their spread doesn't show this error, and how it's shared among the steps is unknown.", "That check is of clean faces. Among spectators only two values were checked, water's binding among O on Ru and CO's barrier to burning among O on Rh (with 0.44 of a layer, against the measured 0.5), and the mean absolute error was 0.18 eV (20% of the mean size) in rev-vdW-DF2, 0.33 (37%) in r²SCAN+rVV10, 0.18 (21%) in optB88-vdW and 0.27 (30%) in RPBE. These are too few for a pass.", "A lower arrangement may exist. A fragment that is no step's reactant has seldom had such a start.", "Of 161 random states and tops on covered faces, a search twice as long from another seed found one lower by over 0.1 eV for 29 (18%), by 1.12 eV at most, and only a higher one for 25. It found one for 1 of the 2 that had none.", "In 14 random cases with no spin in the narrower cells, VASP's r²SCAN+rVV10 gave the saddles' heights over their two ends within 0.008 eV of this program's on average (1.0% of their mean size), and 0.04 eV at worst."], "search": "The learned potential PET-MAD relaxed 56 starts, and then 32 changes to the lowest. The starts brought the free molecule down onto the layer or into a hole in it, or took its poses from the clean face, so a lower form may lie behind a barrier. Some were set aside, as it broke up (3 starts). Another learned potential relaxed the lowest again. DFT relaxed 6 of the proposed structures.", "reaction": "MoF6(g) → MoF6*", "its_energy_eV": {"covered": {"rev-vdW-DF2": -1.81, "r²SCAN+rVV10": -2.57, "optB88-vdW": -2.08, "RPBE": -0.64, "range": "1.93 eV, 109% of their mean size (0.76 eV without RPBE)", "signs": "agree"}}, "entrance": {"about": "A rough estimate of what it costs to get through the layer. PET-MAD pressed the molecule through the layer onto the slab and lifted it off in several ways, and DFT relaxed only the highest point of the lowest one or two, with the height of its centre held and springs that keep its bonds from stretching far, which can raise it. A point whose layer then moved by over 0.8 Å is passed over, so the easiest way in may be lower. It lay 2.9 Å from the slab. That is no saddle, it includes any rearranging of the layer, and the factor has no entropy. In rev-vdW-DF2 it takes 0.5 eV/Å to hold it there, so it's on a steep slope, and the top lies elsewhere. The layer moved by up to 0.3 Å in that relaxation, so a point further in may lie higher.", "above_the_free_molecule_eV": {"r²SCAN+rVV10": 0.14, "optB88-vdW": 0.09, "RPBE": 0.58, "signs": "agree"}, "°C": [200, 300, 400], "log10_Boltzmann_factor": {"rev-vdW-DF2": [-2.1, -1.7, -1.4], "r²SCAN+rVV10": [-1.4, -1.2, -1.0], "optB88-vdW": [-0.9, -0.8, -0.7], "RPBE": [-6.2, -5.1, -4.3], "range": [5.3, 4.3, 3.6], "range_without_RPBE": [1.2, 0.9, 0.7]}}, "in_rev-vdW-DF2": {"bonded": "Mo to 1 Mo; F to 1 Mo (×2); F to 2 Mo", "bonds_to_the_slab_Å": {"Mo1–Mo(s)": [3.43], "F2–Mo(s)": [2.19], "F5–Mo(s)": [2.19], "F7–Mo(s)": [2.11, 2.42]}, "own_bonds_Å": {"Mo1–F2": 1.98, "Mo1–F3": 1.83, "Mo1–F4": 1.86, "Mo1–F5": 2.13, "Mo1–F6": 1.84, "Mo1–F7": 2.18}, "bader_charge_e": -1.18, "bader_charges_e": {"Mo1": 2.55, "F2": -0.68, "F3": -0.53, "F4": -0.56, "F5": -0.71, "F6": -0.54, "F7": -0.71}, "work_function_eV": {"the_layer_alone": 5.71, "with_it": 6.21}, "moment_of_the_cell_μB": 1.57, "wavenumbers_cm-1": "28 49 67 90 97 111 130 156 174 211 218 219 248 295 301 308 373 454 633 679 690", "to_the_nearest_spectators_Å": ["F2–C(l) 2.66", "F7–O(l) 2.70", "F5–O(l) 3.16"], "structure_Å": "Mo1 0.00 0.00 2.98; F2 -0.50 -1.09 1.40; F3 0.90 1.34 3.85; F4 0.69 -1.47 3.90; F5 -0.70 1.54 1.69; F6 -1.64 -0.16 3.80; F7 1.70 0.12 1.62; Mo(s) 0.58 1.42 -0.08; Mo(s) -0.49 -1.18 -0.79; Mo(s) 2.43 -0.62 -0.21; C(l) -2.29 -2.35 -0.11; O(l) 1.74 2.78 1.16; O(l) -0.42 4.62 1.04"}, "notes": ["On the clean face it relaxed to MoF4* + 2 F*."], "doubts": ["Some of these results are doubtful; see the notes after them."], "notes_on_the_results": {"doubts": ["In rev-vdW-DF2 1 of 6 starts of MoF6* didn't stay as they were. The lowest of those became MoF5* + F*, 0.03 eV above the given state, which may be short-lived."]}, "run_times": ["a search for a fragment's layers with the learned potential PET-MAD (110 atoms): 4,876 s on 16 vCPUs (AMD EPYC).", "anneals by molecular dynamics, and relaxations with a learned potential, and not DFT (82 atoms): 76 s on one shared H100.", "relaxations with a learned potential, and not DFT, 2 runs (82 to 89 atoms): 1 to 2 s each on one shared H100.", "rev-vdW-DF2 relaxation of a slab in our DFT code, 11 runs (82 to 89 atoms): 141 to 1,362 s each on 16 vCPUs (AMD EPYC, Intel Xeon).", "rev-vdW-DF2 single point on a slab in our DFT code, with a search for lower electronic states, 6 runs (82 to 89 atoms): 33 to 904 s each on 16 vCPUs (AMD EPYC, Intel Xeon).", "a search for a fragment's poses with the learned potential PET-MAD (73 atoms): 2,243 s on 16 vCPUs (Intel Xeon).", "a search for a fragment's poses among spectators with the learned potential PET-MAD (89 atoms): 1,057 s on 16 vCPUs (AMD EPYC).", "r²SCAN+rVV10 single point on a slab in our DFT code, with a search for lower electronic states, 3 runs (82 to 89 atoms): 170 to 5,520 s each on 16 vCPUs (AMD EPYC, Intel Xeon).", "optB88-vdW single point on a slab in our DFT code, with a search for lower electronic states, 3 runs (82 to 89 atoms): 65 to 1,346 s each on 16 vCPUs (AMD EPYC, Intel Xeon).", "RPBE single point on a slab in our DFT code, with a search for lower electronic states, 3 runs (82 to 89 atoms): 55 to 577 s each on 16 vCPUs (AMD EPYC).", "rev-vdW-DF2 force constants of an adsorbate by finite differences in our DFT code, 2 runs (89 atoms): 805 to 2,418 s each on 16 vCPUs (Intel Xeon).", "rev-vdW-DF2 relaxation with a molecule's height held in our DFT code, with the learned potential PET-MAD choosing the steps, 2 runs (89 atoms): 834 to 1,310 s each on 16 vCPUs (AMD EPYC, Intel Xeon)."]}